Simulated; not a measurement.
{"film": "amorphous Ga–Zn oxide (Ga:Zn = 1:2)", "defect": "an oxygen vacancy", "method": "Plane-wave PAW DFT in VASP 6.6.1, with the potentials In_d, Ga_d_GW, Zn, O and H, at 450 eV, in a periodic amorphous cell of about 72 metal atoms, made self-consistent at the one k-point (¼, ¼, ¼). Each run begins with a rough one in PBEsol, which in a charged cell gives a BRMIX warning, as it starts from neutral atoms. Every run is a single point at a structure that r²SCAN relaxed in our DFT code, in a cell that a learned potential had quenched. A defect's structure is a minimum from a search about one site. It needn't be the lowest there, nor its charge the stable one. The cell has one defect for about 100 O, and a uniform background cancels any charge. Its O are matched to the perfect film's by the least movement, which also names any vacant site, and a distance from the defect is from the nearest of that site and its H. r²SCAN and LAK are meta-GGAs, and HSE06 is a screened hybrid. A quadrupole coupling, as NMR sees it, is C_Q = eQV_zz/h, where V_zz is the largest principal value in size of the electric field gradient at the nucleus, with the atoms at rest and no spin. η is that tensor's asymmetry, from 0 to 1, and near 1 the sign of C_Q means little. Q is 2.85783 for ²H, −25.58 for ¹⁷O, 772 for ¹¹⁵In, 107 for ⁷¹Ga and 122 for ⁶⁷Zn, in mb (Pyykkö, Mol. Phys. 116, 1328, 2018), the last good to 8%. The cores are frozen, so their polarisation is left out. The atoms described are any H, any hydroxyl's O, the nearest metal to any H on metal and, where electrons are trapped, the nearby metal or pair of metals whose spheres gain most s electrons in r²SCAN. Beside an H, those must also match the metals that hold the electrons in our DFT code. If that leaves no O or no metal, the most changed one is added, which is that within 4 Å whose 1s level the defect moves most, up or down. In, Ga and Zn count as bonded to O within 2.65, 2.35 and 2.5 Å, and to H within 2.45, 2.2 and 2.25, and H to O within 1.3.", "film's_making": "The film is modelled by 7 cubic, periodic and stoichiometric cells of 156 atoms, with no surface and no hydrogen of their own. A learned potential cooled each from a melt, at 30 K/ps from 1,900 to 700 K, at no pressure. Most compositions were cooled more slowly, but those like this one then tend to crystallise. 1 more of this film's cells was dropped for beginning to crystallise. r²SCAN relaxed the cells to zero pressure, though a cube keeps a shear stress of about 1 GPa, and aged them: it put a vacancy (neutral, and +2) or a proton at each O, or a hydride beside each metal atom, relaxed, undid that and relaxed again, and kept any form that was over 0.04 eV lower with no O–O or metal–metal bond. A wider search can still find lower ones. A sputtered or ALD film isn't made so, and its structure may differ.", "known_errors": "Against PySCF's r²SCAN with all electrons in 11 small molecules, the gradients at In, Ga and Zn were on average 10 to 12% too small with the usual potentials, and 2 to 4% with semicore ones, which free the next s and p shells. With either they were about 4% too small at O, and 3% too large at H. In four cells of amorphous InGaZnO₄, semicore potentials raised In's by 10%, Ga's by 9% and Zn's by 4%. No value here is corrected for that. In five defects' cells with the usual potentials, a cutoff of 600 eV or four k-points moved an element's in r²SCAN by under 1% on average. No larger cell was tried, and no second code has repeated a film.", "lab_check": "Against seven measured couplings of Zn, Ga and O in crystalline oxides and hydroxides, r²SCAN's median miss was 20%, which misses our bar of 15%, LAK's 20% and HSE06's 18%. r²SCAN's were 20 to 26% too small at three Ga, 43% at the one Zn, and up to 17% too large at three O. With semicore potentials, which we tried afterwards, its median miss was 18%. We found none at In or H, or in a film.", "series": "Quadrupole couplings: oxygen vacancies in amorphous Ga–Zn oxide (Ga:Zn = 1:2)", "cell": {"name": "cell 3, site 113", "atoms_with_no_defect": "Ga24 Zn48 O84", "side_Å": 12.61, "film's_density_g/cm³": 5.14}, "charge": "+2", "metals_about_the_vacant_site_in_the_perfect_film": "GaZn3", "atoms_within_4_Å_of_the_defect_or_described_below,_by_their_numbers_in_this_cell,_xyz_in_Å": "the vacant site: 0.00 0.00 0.00; Zn 36: -0.98 -2.24 -0.45; O 138: 0.67 -2.13 -1.26; Zn 54: -0.85 -0.43 2.57; Zn 63: 2.27 1.39 -0.71; O 102: -1.44 1.38 1.97; O 91: 1.01 1.62 -2.16; Zn 30: 2.26 -1.78 -0.32; O 134: 1.31 2.17 1.42; O 108: -2.49 -1.32 -1.06; Ga 0: -0.63 2.35 -1.83; O 118: 3.08 -0.09 0.06; Ga 19: -0.44 2.78 1.44; O 129: -2.10 1.31 -2.28; O 82: -0.81 3.29 -0.27; O 125: -2.54 -1.01 2.13; Ga 12: -2.20 -0.57 -2.70; O 145: 0.68 -0.34 3.51; O 83: 2.11 -2.53 1.52; Zn 58: 2.10 1.13 2.82; Ga 22: -3.15 0.72 2.02; O 139: -1.36 -3.42 1.00; O 106: -0.68 -0.79 -3.74; Zn 25: 0.50 -3.55 1.68", "about_this_form": ["The film doesn't go back once this defect is undone, so its changes include a lasting rearrangement."], "nuclei": [{"nucleus": "¹⁷O of atom 145", "is": "the most changed O within 4 Å", "neighbours_(and_how_many_O_each_metal_has)": "Zn at 1.80 Å (3 O), Ga at 1.89 Å (4 O), Zn at 1.99 Å (5 O), Zn at 2.16 Å (4 O)", "from_the_defect_Å": 3.59, "in_the_perfect_film": "Ga at 1.83 Å (4 O), Zn at 1.84 Å (4 O), Zn at 1.94 Å (5 O)", "moved_from_there_Å": 0.35, "in_the_perfect_film_in_r²SCAN": {"C_Q_MHz": 4.29, "η": 0.85}, "C_Q_MHz": {"r²SCAN": 2.98, "LAK": 2.84, "HSE06": 3.03}, "η": {"r²SCAN": 0.65, "LAK": 0.69, "HSE06": 0.64}}, {"nucleus": "⁶⁷Zn of atom 30", "is": "the most changed metal within 4 Å", "neighbours": "O at 1.88, 1.92, 1.99 and 2.04 Å; nearest metal Zn at 2.94 Å", "from_the_defect_Å": 2.89, "in_the_perfect_film": "O at 1.90, 1.91, 1.95 and 2.09 Å; nearest metal Zn at 2.95 Å", "moved_from_there_Å": 0.81, "in_the_perfect_film_in_r²SCAN": {"C_Q_MHz": 18.3, "η": 0.62}, "C_Q_MHz": {"r²SCAN": -21.4, "LAK": -21.5, "HSE06": -22.4}, "η": {"r²SCAN": 0.54, "LAK": 0.56, "HSE06": 0.52}}], "other_atoms_within_4_Å": {"columns": "the atom (and its neighbours), its distance from the defect in Å, C_Q in MHz in the perfect film in r²SCAN, the same here in r²SCAN, LAK and HSE06, and η here in r²SCAN", "rows": ["Zn 36 (3 O, was 4 O) 2.49 24.3 58.5 59.5 59.4 0.20", "O 138 (Zn3, was GaZn2) 2.56 5.24 4.78 4.25 5.02 0.18", "Zn 54 (3 O, was 4 O) 2.74 -28.3 50.0 50.3 -51.7 0.93", "Zn 63 (4 O) 2.76 -25.5 36.1 36.8 37.0 0.76", "O 102 (Ga2Zn) 2.81 -5.17 4.70 -4.30 4.92 0.99", "O 91 (GaZn3) 2.88 2.93 3.49 3.30 3.61 0.74", "O 134 (GaZn3) 2.90 4.88 -2.54 -2.36 -2.69 0.69", "O 108 (GaZn2, was GaZn3) 3.01 -3.41 4.46 4.11 4.59 0.77", "Ga 0 (4 O) 3.05 13.0 18.0 18.0 18.7 0.43", "O 118 (Zn3) 3.08 4.12 4.20 3.78 4.40 0.82", "Ga 19 (4 O) 3.16 12.0 -8.7 -8.7 -9.0 0.48", "O 129 (Ga3) 3.36 5.85 6.11 5.60 6.35 0.29", "O 82 (Ga2Zn) 3.40 5.61 4.55 4.27 4.73 0.64", "O 125 (GaZn2) 3.47 4.33 4.94 4.58 5.12 0.35", "Ga 12 (4 O) 3.53 -9.5 17.2 17.4 18.3 0.96", "O 83 (Zn4) 3.63 -2.02 1.66 1.54 1.72 0.63", "Zn 58 (4 O) 3.69 18.5 -24.5 -24.9 -25.6 0.96", "Ga 22 (4 O) 3.81 -13.4 11.2 11.2 11.5 0.91", "O 139 (Zn4) 3.81 2.91 -1.92 -1.85 -1.96 0.01", "O 106 (GaZn3) 3.89 -2.52 -3.49 -3.28 -3.67 0.56", "Zn 25 (4 O) 3.96 -15.6 -18.1 -18.5 -19.2 0.42"]}, "run_times": ["r²SCAN ground state, with core levels and field gradients, in VASP, 2 runs (155 to 156 atoms): 377 to 485 s each on 16 vCPUs (AMD EPYC, Intel Xeon).", "LAK ground state, with core levels and field gradients, in VASP (155 atoms): 590 s on 16 vCPUs (Intel Xeon).", "HSE06 ground state, with core levels and field gradients, in VASP (155 atoms): 3,320 s on 16 vCPUs (Intel Xeon)."]}